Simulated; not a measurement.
{"subject": "A step of wet etching: the Ge–Si bond of Ge(SiH₃)(OH)₂–SiH₃, attacked in water by water, with 3 further water molecules", "context": "The cluster is a free molecule that stands for one site of SiGe, with no lattice to hold it. The etchant is met in rinses and every aqueous bath. Clusters and etchants are crossed systematically, so this needn't be a workable etch, and one step's rate isn't a film's etch rate.", "cluster_smiles": "[OH][Ge:1]([OH])([SiH3])[SiH3:2]", "etchant_smiles": "[OH2:3]", "numbered_atoms": "1 is the centre, 2 leaves it, and 3 or an atom like it attacks. Protons on N, O, S and halogens are free to move, so the names are of the starting forms.", "total_charge": 0, "method": {"search": "A learned potential (OrbMol-v2), with a correction for the solvent that we fitted to DFT, searched at random for the complexes, intermediates and saddles, with protons passing directly or by way of the other molecules. It kept only paths on which the named etchant breaks the named bond, though a water may bind the centre too, and which leave the cluster's other bonds whole. So an attack by another of the molecules, on another bond or on a capping group may be faster. Most of that search ran on a quicker network that we taught to copy the potential, which then refined the lowest. All structures are closed shells, so no path by way of radicals, or of the solid's own electrons and holes, was searched.", "structures_and_vibrations": "B3LYP-D4 in PySCF, in a C-PCM continuum of water with SMD's radii (but at least 2 Å for metals), then converged the lowest candidates, followed each saddle downhill to both its ends by relaxations in short steps, and gave the vibrations, by differences of its forces. Its basis is def2-SVP on H to F, and def2-TZVP on heavier atoms without the main groups' f functions, with diffuse functions on N, chalcogens and halogens. Every structure, vibration and energy here is from DFT or beyond. ", "energies": "Final energies are single points by PySCF, in the def2-TZVPD basis with density fitting, in SMD's continuum of water at 25 °C, with SMD18's radii for Br and I and at least 2 Å for each metal. Elements past Kr have def2's scalar-relativistic core potentials, and there is no other relativity, no spin–orbit coupling and no counterpoise correction. The second continuum is C-PCM, with 1.2 times the van der Waals radii (1.32 Å for H, and at least 2.4 Å for metals) and no surface tensions. The values in a vacuum are on the same structures. There most ions with two or more negative charges don't bind their last electrons, which only the basis holds in. CCSD(T) is a composite estimate of its basis limit in a vacuum, with ωB97M-V's solvation energy added: Hartree–Fock in quadruple zeta, MP2's correlation extrapolated from triple and quadruple zeta (both by PySCF), and Psi4's DLPNO-CCSD(T) less its local MP2 in triple zeta, with its normal cut-offs, but for a tight one on pairs and looser ones on triples. The bases are jun-cc-pV(n+d)Z for H, B to F and Al to Cl, cc-pwCVnZ for the d block, and aug-cc-pwCVnZ less its highest diffuse shell for the heavier p block, with core potentials from Cu on. The d block's outer cores and the heavier p block's d shells are correlated, and other cores are frozen. On 14 small reactions of ours, the local approximation was 0.014 eV (0.6% of their mean size) from canonical CCSD(T) on average, and at most 0.04 eV (3%), and bound every complex a little too weakly.", "charges_and_bond_orders": "Charges, Wiberg's bond orders (both in intrinsic atomic orbitals) and frontier levels are ωB97M-V's in SMD. Atoms are numbered by their lines in that point's own structure, and angles are in degrees.", "free_energies": "A free energy adds to each method's energy the zero-point and thermal terms of a rigid rotor and harmonic oscillator, with Grimme's free-rotor entropy for soft modes, at 1 mol/L. Each state is the lowest arrangement that was found for it, with no symmetry number or entropy of conformers, so values are for one bond. Changes of conformer and of hydrogen bonds, the moves of protons away from an intermediate's centre or within the reactants' and products' complexes, and a metal's uptake of water are all taken to be fast.", "barriers_and_rates": "The barrier is the largest rise in free energy along the path, from the separate reactants, their complex, or any intermediate that is reached before that rise's top. B3LYP-D4, with estimated thermal terms, judges which minima off the path are so reached. But where such a minimum seemed deep enough to raise the barrier, and its way in lay within about 30 kJ/mol of that top, ωB97M-V at 25 °C settles it for all methods. Every method's barrier is along the path that is lowest by ωB97M-V, which needn't be its own lowest. Rates are Eyring's, with no tunnelling or recrossing. The continuum is that of pure water at 25 °C at every temperature, which is a rough stand-in for a hot or concentrated bath, and its own entropy is counted in the energy. Bringing molecules together costs a gas's entropy here, so a barrier from the separate reactants probably grows too fast with temperature, by roughly 15 kJ/mol in 100 K, and these rates give no reliable activation energy."}, "known_errors": "These calculations missed their check against measurements, in every method. On 31 measured rates of molecules in water, ωB97M-V's barriers are 13 kJ/mol (17%) off on average, which is over a hundredfold in rate. It orders 49 of 53 clearly different pairs of molecules' rates rightly, but its differences are about as far off as the measured ones are large. Against 19 etch rates of Si, Ge and their compounds, each taken as one site's barrier, it's 27 kJ/mol (30%) off, and orders only 16 of 21 clear pairs rightly, so it doesn't predict selectivities. Its 22 activation energies are 30 kJ/mol (51%) too low on average. No molecule tested an oxidation, fluoride's attack on Si, or any bond of Si or Ge but Si–O, and nothing tested HfO₂, ZrO₂, a low-k film or any III–V compound but AlN. For bonds of Ge, ωB97M-V rightly makes SiGe slower than Si in TMAH, but with a barrier 40 kJ/mol (46%) too high. That of Ge in H₂O₂ is 57 (83%) too high, which wrongly makes it slower than Si there, though it really etches far faster. In our own tests, three new searches in place of the one, with an earlier and less thorough way of following them up, moved 102 barriers by 4 kJ/mol (6%) on average, 13 of them by over 10, and by at most 26. Converging and vibrating the structures again in a triple-zeta basis on every atom moved 21 smaller cases' barriers by 1.2 kJ/mol (1.4%) on average, and by at most 4. The forces leave out the grid's response. Adding it, on a finer grid, moved 34 structures' free energies by 0.3 kJ/mol on average (0.4% of a typical barrier), and by at most 3.", "separate_reactants": {"about": "The zero of every level is the cluster alone at 1 mol/L, and the etchant together with its waters at 13.8 mol/L, which is pure water's 55.3 shared among such clusters, each in the continuum.", "cluster": {"centre": "Ge2", "centre's_charge": 0.85, "centre's_neighbours": [{"atoms": "Ge2–Si5", "group": "SiH₃, which leaves", "length_ang": 2.409, "bond_order": 0.93, "charge": 0.41}, {"atoms": "Ge2–O1", "group": "OH", "length_ang": 1.83, "bond_order": 0.74, "charge": -0.89, "hydrogen_bonds_accepted": 0, "angle_from_the_leaving_atom": 109}, {"atoms": "Ge2–O3", "group": "OH", "length_ang": 1.83, "bond_order": 0.74, "charge": -0.89, "hydrogen_bonds_accepted": 0, "angle_from_the_leaving_atom": 110}, {"atoms": "Ge2–Si4", "group": "SiH₃", "length_ang": 2.398, "bond_order": 0.96, "charge": 0.44, "angle_from_the_leaving_atom": 123}], "highest_filled_eV": -9.511, "lowest_empty_eV": 0.824}, "etchant_with_its_waters": {"molecules": "4 H₂O", "highest_filled_eV": -11.552}}, "mechanism": "associative: the centre takes a new group, and the bond breaks afterwards", "lowest_path_found": [{"point": "the reactants' complex", "molecules": "GeSi₂H₈O₂ + 4 H₂O", "free_energy_at_25_C_kJ_per_mol": {"ωB97M-V": 9.4, "PBE0-D3(BJ)": 4.4, "r²SCAN-D4": 3.3, "LC-ωPBE-D3(BJ)": 8.9, "CCSD(T)": 11.1, "ωB97M-V in C-PCM": 7.5}, "energy_without_thermal_terms_by_ωB97M-V_kJ_per_mol": -41.1, "centre": "Ge2", "centre's_charge": 0.82, "centre's_neighbours": [{"atoms": "Ge2–Si5", "group": "SiH₃, which leaves", "length_ang": 2.404, "bond_order": 0.95, "charge": 0.43}, {"atoms": "Ge2–O1", "group": "OH", "length_ang": 1.83, "bond_order": 0.74, "charge": -0.86, "hydrogen_bonds_accepted": 1, "angle_from_the_leaving_atom": 110}, {"atoms": "Ge2–O3", "group": "OH", "length_ang": 1.83, "bond_order": 0.74, "charge": -0.85, "hydrogen_bonds_accepted": 1, "angle_from_the_leaving_atom": 104}, {"atoms": "Ge2–Si4", "group": "SiH₃", "length_ang": 2.404, "bond_order": 0.95, "charge": 0.43, "angle_from_the_leaving_atom": 123}]}, {"point": "saddle 1", "what": "Between the two ends of its descents, Ge2–O6 forms, H19 moves from O6 to O8 and H22 moves from O8 to O7.", "unstable_mode_per_cm": "693i", "that_mode_mostly_changes": ["O8–H22", "O7–H22"], "free_energy_at_25_C_kJ_per_mol": {"ωB97M-V": 99.3, "PBE0-D3(BJ)": 90.7, "r²SCAN-D4": 77.3, "LC-ωPBE-D3(BJ)": 99.0, "CCSD(T)": 117.0, "ωB97M-V in C-PCM": 99.9}, "energy_without_thermal_terms_by_ωB97M-V_kJ_per_mol": 52.6, "note": "By ωB97M-V, with the thermal terms, it lies under a neighbouring minimum, and so is no barrier from that side.", "centre": "Ge2", "centre's_charge": 0.85, "centre's_neighbours": [{"atoms": "Ge2–Si5", "group": "SiH₃, which leaves", "length_ang": 2.39, "bond_order": 0.94, "charge": 0.42}, {"atoms": "Ge2–O1", "group": "OH", "length_ang": 1.862, "bond_order": 0.66, "charge": -0.83, "hydrogen_bonds_accepted": 1, "angle_from_the_leaving_atom": 114}, {"atoms": "Ge2–O3", "group": "OH", "length_ang": 1.898, "bond_order": 0.63, "charge": -0.94, "hydrogen_bonds_accepted": 0, "angle_from_the_leaving_atom": 97}, {"atoms": "Ge2–Si4", "group": "SiH₃", "length_ang": 2.394, "bond_order": 0.94, "charge": 0.41, "angle_from_the_leaving_atom": 128}, {"atoms": "Ge2–O6", "group": "OH", "length_ang": 2.334, "bond_order": 0.24, "charge": -0.85, "hydrogen_bonds_accepted": 2, "angle_from_the_leaving_atom": 82}], "other_changing_bonds": [{"atoms": "O6–H19", "length_ang": 1.388, "bond_order": 0.29}, {"atoms": "O7–H22", "length_ang": 1.156, "bond_order": 0.48}, {"atoms": "O8–H19", "length_ang": 1.089, "bond_order": 0.56}, {"atoms": "O8–H22", "length_ang": 1.278, "bond_order": 0.37}]}, {"point": "intermediate 1", "what": "an adduct", "molecules": "GeSi₂H₉O₃⁻ + H₃O⁺ + 2 H₂O", "free_energy_at_25_C_kJ_per_mol": {"ωB97M-V": 103.1, "PBE0-D3(BJ)": 97.3, "r²SCAN-D4": 85.2, "LC-ωPBE-D3(BJ)": 105.3, "CCSD(T)": 120.4, "ωB97M-V in C-PCM": 104.7}, "energy_without_thermal_terms_by_ωB97M-V_kJ_per_mol": 46.3, "centre": "Ge2", "centre's_charge": 0.86, "centre's_neighbours": [{"atoms": "Ge2–Si5", "group": "SiH₃, which leaves", "length_ang": 2.398, "bond_order": 0.93, "charge": 0.4}, {"atoms": "Ge2–O1", "group": "OH", "length_ang": 1.875, "bond_order": 0.62, "charge": -0.8, "hydrogen_bonds_accepted": 1, "angle_from_the_leaving_atom": 113}, {"atoms": "Ge2–O3", "group": "OH", "length_ang": 1.935, "bond_order": 0.58, "charge": -0.95, "hydrogen_bonds_accepted": 0, "angle_from_the_leaving_atom": 100}, {"atoms": "Ge2–Si4", "group": "SiH₃", "length_ang": 2.394, "bond_order": 0.94, "charge": 0.41, "angle_from_the_leaving_atom": 130}, {"atoms": "Ge2–O6", "group": "OH", "length_ang": 2.144, "bond_order": 0.35, "charge": -0.86, "hydrogen_bonds_accepted": 2, "angle_from_the_leaving_atom": 86}]}, {"point": "saddle 2", "what": "Between the two ends of its descents, Ge2–Si5 breaks.", "unstable_mode_per_cm": "98i", "that_mode_mostly_changes": ["Ge2–Si5"], "free_energy_at_25_C_kJ_per_mol": {"ωB97M-V": 159.4, "PBE0-D3(BJ)": 151.4, "r²SCAN-D4": 147.4, "LC-ωPBE-D3(BJ)": 170.8, "CCSD(T)": 174.9, "ωB97M-V in C-PCM": 165.3}, "energy_without_thermal_terms_by_ωB97M-V_kJ_per_mol": 109.7, "centre": "Ge2", "centre's_charge": 1.26, "centre's_neighbours": [{"atoms": "Ge2–Si5", "group": "SiH₃, which leaves", "length_ang": 3.405, "bond_order": 0.17, "charge": -0.26}, {"atoms": "Ge2–O1", "group": "OH", "length_ang": 1.819, "bond_order": 0.71, "charge": -0.81, "hydrogen_bonds_accepted": 1, "angle_from_the_leaving_atom": 73}, {"atoms": "Ge2–O3", "group": "OH", "length_ang": 1.823, "bond_order": 0.7, "charge": -0.84, "hydrogen_bonds_accepted": 1, "angle_from_the_leaving_atom": 83}, {"atoms": "Ge2–Si4", "group": "SiH₃", "length_ang": 2.383, "bond_order": 0.92, "charge": 0.44, "angle_from_the_leaving_atom": 74}, {"atoms": "Ge2–O6", "group": "OH", "length_ang": 1.835, "bond_order": 0.69, "charge": -0.84, "hydrogen_bonds_accepted": 1, "angle_from_the_leaving_atom": 167}]}, {"point": "intermediate 2", "what": "an intermediate with the bond broken and a new group on the centre", "molecules": "GeSiH₆O₃ + SiH₃⁻ + H₃O⁺ + 2 H₂O", "free_energy_at_25_C_kJ_per_mol": {"ωB97M-V": 151.9, "PBE0-D3(BJ)": 144.1, "r²SCAN-D4": 138.3, "LC-ωPBE-D3(BJ)": 162.3, "CCSD(T)": 164.6, "ωB97M-V in C-PCM": 159.4}, "energy_without_thermal_terms_by_ωB97M-V_kJ_per_mol": 105.5, "centre": "Ge2", "centre's_charge": 1.31, "centre's_neighbours": [{"atoms": "Ge2–Si5", "group": "SiH₃, which leaves", "length_ang": 4.056, "bond_order": 0, "charge": -0.27}, {"atoms": "Ge2–O1", "group": "OH", "length_ang": 1.801, "bond_order": 0.75, "charge": -0.83, "hydrogen_bonds_accepted": 1, "angle_from_the_leaving_atom": 51}, {"atoms": "Ge2–O3", "group": "OH", "length_ang": 1.82, "bond_order": 0.71, "charge": -0.84, "hydrogen_bonds_accepted": 1, "angle_from_the_leaving_atom": 105}, {"atoms": "Ge2–Si4", "group": "SiH₃", "length_ang": 2.396, "bond_order": 0.91, "charge": 0.43, "angle_from_the_leaving_atom": 71}, {"atoms": "Ge2–O6", "group": "OH", "length_ang": 1.806, "bond_order": 0.74, "charge": -0.83, "hydrogen_bonds_accepted": 1, "angle_from_the_leaving_atom": 144}]}, {"point": "saddle 3", "what": "Between the two ends of its descents, H10 moves from O1 to Si5 and H21 moves from O7 to O1.", "unstable_mode_per_cm": "984i", "that_mode_mostly_changes": ["O1–H10", "Si5–H10"], "free_energy_at_25_C_kJ_per_mol": {"ωB97M-V": 149.0, "PBE0-D3(BJ)": 137.0, "r²SCAN-D4": 126.2, "LC-ωPBE-D3(BJ)": 155.0, "CCSD(T)": 159.7, "ωB97M-V in C-PCM": 153.0}, "energy_without_thermal_terms_by_ωB97M-V_kJ_per_mol": 116.9, "note": "By ωB97M-V, with the thermal terms, it lies under a neighbouring minimum, and so is no barrier from that side.", "centre": "Ge2", "centre's_charge": 1.31, "centre's_neighbours": [{"atoms": "Ge2–Si5", "group": "SiH₃, which leaves", "length_ang": 4.111, "bond_order": 0, "charge": -0.08}, {"atoms": "Ge2–O1", "group": "OH", "length_ang": 1.774, "bond_order": 0.82, "charge": -0.86, "hydrogen_bonds_accepted": 1, "angle_from_the_leaving_atom": 44}, {"atoms": "Ge2–O3", "group": "OH", "length_ang": 1.822, "bond_order": 0.7, "charge": -0.84, "hydrogen_bonds_accepted": 1, "angle_from_the_leaving_atom": 113}, {"atoms": "Ge2–Si4", "group": "SiH₃", "length_ang": 2.395, "bond_order": 0.91, "charge": 0.42, "angle_from_the_leaving_atom": 73}, {"atoms": "Ge2–O6", "group": "OH", "length_ang": 1.82, "bond_order": 0.71, "charge": -0.84, "hydrogen_bonds_accepted": 1, "angle_from_the_leaving_atom": 132}], "other_changing_bonds": [{"atoms": "O1–H10", "length_ang": 1.166, "bond_order": 0.46}, {"atoms": "O1–H21", "length_ang": 1.442, "bond_order": 0.24}, {"atoms": "Si5–H10", "length_ang": 1.918, "bond_order": 0.46}, {"atoms": "O7–H21", "length_ang": 1.06, "bond_order": 0.59}]}, {"point": "the products' complex", "molecules": "GeSiH₆O₃ + SiH₄ + 3 H₂O", "free_energy_at_25_C_kJ_per_mol": {"ωB97M-V": -13.6, "PBE0-D3(BJ)": 0.3, "r²SCAN-D4": -11.2, "LC-ωPBE-D3(BJ)": -6.3, "CCSD(T)": -6.9, "ωB97M-V in C-PCM": -13.8}, "energy_without_thermal_terms_by_ωB97M-V_kJ_per_mol": -52.8, "centre": "Ge2", "centre's_charge": 1.31, "centre's_neighbours": [{"atoms": "Ge2–Si5", "group": "SiH₄, which leaves", "length_ang": 4.2, "bond_order": 0, "charge": 0.58}, {"atoms": "Ge2–O1", "group": "OH", "length_ang": 1.792, "bond_order": 0.79, "charge": -0.9, "hydrogen_bonds_accepted": 0}, {"atoms": "Ge2–O3", "group": "OH", "length_ang": 1.787, "bond_order": 0.8, "charge": -0.88, "hydrogen_bonds_accepted": 0}, {"atoms": "Ge2–Si4", "group": "SiH₃", "length_ang": 2.39, "bond_order": 0.93, "charge": 0.43}, {"atoms": "Ge2–O9", "group": "OH", "length_ang": 1.827, "bond_order": 0.69, "charge": -0.85, "hydrogen_bonds_accepted": 1}]}], "barrier": {"at_25_C_kJ_per_mol": {"ωB97M-V": 159.4, "PBE0-D3(BJ)": 151.4, "r²SCAN-D4": 147.4, "LC-ωPBE-D3(BJ)": 170.8, "CCSD(T)": 174.9, "ωB97M-V in C-PCM": 165.3}, "range_over_the_methods_kJ_per_mol": 27.5, "that_range_as_percent_of_ωB97M-V's_barrier": 17, "by_ωB97M-V_it_runs": "from the separate reactants to saddle 2", "its_parts_by_ωB97M-V_kJ_per_mol": {"energy_in_a_vacuum": 146.8, "the_continuum": -37.1, "zero_point_energy": 3.1, "thermal_enthalpy": -3.4, "minus_T_times_entropy": 50.1}, "the_same_rise_by_the_structures'_B3LYP-D4_kJ_per_mol": 164.8}, "rates": [{"celsius": 25, "barrier_by_ωB97M-V_kJ_per_mol": 159.4, "log10_of_the_rate_per_second_in_pure_water": {"ωB97M-V": -15.1, "PBE0-D3(BJ)": -13.7, "r²SCAN-D4": -13.0, "LC-ωPBE-D3(BJ)": -17.1, "CCSD(T)": -17.9, "ωB97M-V in C-PCM": -16.2}}, {"celsius": 80, "barrier_by_ωB97M-V_kJ_per_mol": 169.1, "log10_of_the_rate_per_second_in_pure_water": {"ωB97M-V": -12.1, "PBE0-D3(BJ)": -11.0, "r²SCAN-D4": -10.4, "LC-ωPBE-D3(BJ)": -13.8, "CCSD(T)": -14.4, "ωB97M-V in C-PCM": -13.0}}, {"celsius": 160, "barrier_by_ωB97M-V_kJ_per_mol": 183.3, "log10_of_the_rate_per_second_in_pure_water": {"ωB97M-V": -9.2, "PBE0-D3(BJ)": -8.2, "r²SCAN-D4": -7.7, "LC-ωPBE-D3(BJ)": -10.5, "CCSD(T)": -11.0, "ωB97M-V in C-PCM": -9.9}}], "another_path": {"mechanism": "direct: no adduct of the new group was found to lie on the path", "points": ["the reactants' complex", {"point": "saddle 4", "what": "Between the two ends of its descents, Ge2–O8 forms and Ge2–Si5 breaks.", "unstable_mode_per_cm": "76i", "that_mode_mostly_changes": ["Ge2–Si5"], "free_energy_at_25_C_kJ_per_mol": {"ωB97M-V": 160.1, "PBE0-D3(BJ)": 154.2, "r²SCAN-D4": 152.4, "LC-ωPBE-D3(BJ)": 171.7, "CCSD(T)": 176.0, "ωB97M-V in C-PCM": 165.5}, "energy_without_thermal_terms_by_ωB97M-V_kJ_per_mol": 114.0, "centre": "Ge2", "centre's_charge": 1.26, "centre's_neighbours": [{"atoms": "Ge2–Si5", "group": "SiH₃, which leaves", "length_ang": 3.463, "bond_order": 0.17, "charge": -0.25}, {"atoms": "Ge2–O1", "group": "OH", "length_ang": 1.789, "bond_order": 0.79, "charge": -0.86, "hydrogen_bonds_accepted": 0, "angle_from_the_leaving_atom": 74}, {"atoms": "Ge2–O3", "group": "OH", "length_ang": 1.819, "bond_order": 0.72, "charge": -0.84, "hydrogen_bonds_accepted": 1, "angle_from_the_leaving_atom": 168}, {"atoms": "Ge2–Si4", "group": "SiH₃", "length_ang": 2.382, "bond_order": 0.92, "charge": 0.46, "angle_from_the_leaving_atom": 73}, {"atoms": "Ge2–O8", "group": "OH₂", "length_ang": 1.895, "bond_order": 0.56, "charge": -0.7, "hydrogen_bonds_accepted": 0, "angle_from_the_leaving_atom": 89}]}, {"point": "intermediate 3", "what": "an intermediate with the bond broken and a new group on the centre", "molecules": "GeSiH₇O₃⁺ + SiH₃⁻ + 3 H₂O", "free_energy_at_25_C_kJ_per_mol": {"ωB97M-V": 154.7, "PBE0-D3(BJ)": 147.0, "r²SCAN-D4": 142.6, "LC-ωPBE-D3(BJ)": 164.1, "CCSD(T)": 168.9, "ωB97M-V in C-PCM": 163.5}, "energy_without_thermal_terms_by_ωB97M-V_kJ_per_mol": 112.0, "centre": "Ge2", "centre's_charge": 1.32, "centre's_neighbours": [{"atoms": "Ge2–Si5", "group": "SiH₃, which leaves", "length_ang": 4.117, "bond_order": 0, "charge": -0.28}, {"atoms": "Ge2–O1", "group": "OH", "length_ang": 1.78, "bond_order": 0.82, "charge": -0.85, "hydrogen_bonds_accepted": 0, "angle_from_the_leaving_atom": 151}, {"atoms": "Ge2–O3", "group": "OH", "length_ang": 1.787, "bond_order": 0.79, "charge": -0.83, "hydrogen_bonds_accepted": 1, "angle_from_the_leaving_atom": 52}, {"atoms": "Ge2–Si4", "group": "SiH₃", "length_ang": 2.397, "bond_order": 0.91, "charge": 0.46, "angle_from_the_leaving_atom": 72}, {"atoms": "Ge2–O8", "group": "OH₂", "length_ang": 1.901, "bond_order": 0.56, "charge": -0.71, "hydrogen_bonds_accepted": 0, "angle_from_the_leaving_atom": 97}]}, {"point": "saddle 5", "what": "Between the two ends of its descents, H22 moves from O8 to O7.", "unstable_mode_per_cm": "535i", "that_mode_mostly_changes": ["O8–H22", "O7–H22"], "free_energy_at_25_C_kJ_per_mol": {"ωB97M-V": 154.5, "PBE0-D3(BJ)": 144.3, "r²SCAN-D4": 138.1, "LC-ωPBE-D3(BJ)": 161.8, "CCSD(T)": 170.6, "ωB97M-V in C-PCM": 164.4}, "energy_without_thermal_terms_by_ωB97M-V_kJ_per_mol": 116.4, "note": "By ωB97M-V, with the thermal terms, it lies under a neighbouring minimum, and so is no barrier from that side.", "centre": "Ge2", "centre's_charge": 1.31, "centre's_neighbours": [{"atoms": "Ge2–Si5", "group": "SiH₃, which leaves", "length_ang": 4.121, "bond_order": 0, "charge": -0.29}, {"atoms": "Ge2–O1", "group": "OH", "length_ang": 1.787, "bond_order": 0.8, "charge": -0.86, "hydrogen_bonds_accepted": 0, "angle_from_the_leaving_atom": 150}, {"atoms": "Ge2–O3", "group": "OH", "length_ang": 1.797, "bond_order": 0.76, "charge": -0.84, "hydrogen_bonds_accepted": 1, "angle_from_the_leaving_atom": 54}, {"atoms": "Ge2–Si4", "group": "SiH₃", "length_ang": 2.397, "bond_order": 0.91, "charge": 0.44, "angle_from_the_leaving_atom": 70}, {"atoms": "Ge2–O8", "group": "OH", "length_ang": 1.857, "bond_order": 0.63, "charge": -0.77, "hydrogen_bonds_accepted": 1, "angle_from_the_leaving_atom": 99}], "other_changing_bonds": [{"atoms": "O7–H22", "length_ang": 1.182, "bond_order": 0.44}, {"atoms": "O8–H22", "length_ang": 1.238, "bond_order": 0.39}]}, "intermediate 2", "saddle 3", "the products' complex"], "barrier_at_25_C_kJ_per_mol": {"ωB97M-V": 160.1, "PBE0-D3(BJ)": 154.2, "r²SCAN-D4": 152.4, "LC-ωPBE-D3(BJ)": 171.7, "CCSD(T)": 176.0, "ωB97M-V in C-PCM": 165.5}}, "net_reaction": {"about": "That bond's reaction with the neutral reagent, between separate molecules in the continuum with no explicit water, each at 1 mol/L but for water, which is pure. Against eight measured equilibria, ωB97M-V's net reactions are 28 kJ/mol (109%) too favourable for the four in which HF replaces a borate's OH, and 6 (47%) off on average for the rest.", "smiles": "O + [OH][Ge]([OH])([SiH3])[SiH3] >> [OH][Ge]([OH])([OH])[SiH3] + [SiH4]", "free_energy_at_25_C_kJ_per_mol": {"ωB97M-V": -41.9, "PBE0-D3(BJ)": -27.2, "r²SCAN-D4": -40.2, "LC-ωPBE-D3(BJ)": -33.3, "CCSD(T)": -37.3, "ωB97M-V in C-PCM": -43.0}, "energy_without_thermal_terms_by_ωB97M-V_kJ_per_mol": -25.1}, "other_saddles_or_held_points": {"about": "These are the structures' own B3LYP-D4 energies, with no thermal terms, above the reactants' complex. None is on the paths above.", "list": [{"between": ["the reactants' complex", "a side reaction's product"], "is_a_saddle": false, "energy_kJ_per_mol": 107.9, "changing_bonds_ang": ["Ge–O 3.46"]}, {"between": ["intermediate 2", "a side reaction's product"], "is_a_saddle": true, "energy_kJ_per_mol": 158.6, "changing_bonds_ang": ["O–H 1.55", "Ge–Si 3.59", "O–H 1.03"]}, {"between": ["the reactants' complex", "the products' complex"], "is_a_saddle": true, "energy_kJ_per_mol": 174.6, "changing_bonds_ang": ["Ge–Si 3.27", "Ge–O 1.93", "Si–H 2.51"]}]}, "starts_in_the_search": 8814, "series": ["Ge–SiH₃, with OH or SiH₃ on the centre, in which what changes is the number of SiH₃ groups on the centre", "Ge(SiH₃)–SiH₃, with H or OH on the centre, in which what changes is the number of OH groups on the centre", "Ge(SiH₃)–SiH₃, with OH or F on the centre, in which what changes is the number of F groups on the centre", "M(OH)₂ with two M′H₃ groups, one of which leaves, in which what changes is the elements M and M′", "Ge(SiH₃)(OH)₂–SiH₃ with each etchant"], "structures_ang": {"the separate cluster": ["O -0.869 -1.745 0.795", "Ge -0.064 -0.153 0.389", "O 0.074 0.758 1.970", "Si 2.197 -0.765 -0.128", "Si -1.464 1.079 -1.136", "H -1.830 -1.659 0.901", "H -0.764 1.171 2.234", "H 2.761 -1.532 1.010", "H 2.994 0.466 -0.354", "H 2.204 -1.599 -1.355", "H -0.835 2.392 -1.423", "H -1.609 0.303 -2.392", "H -2.795 1.282 -0.510"], "the reactants' complex": ["O 0.001 0.555 1.352", "Ge 0.079 0.982 -0.426", "O -0.004 -0.611 -1.323", "Si -1.935 2.238 -0.804", "Si 2.260 1.834 -0.969", "O -2.425 -1.755 -0.753", "O 2.201 -0.965 1.938", "O 1.982 -2.257 -0.464", "O -2.230 -0.922 1.847", "H 0.805 0.045 1.631", "H -0.887 -1.046 -1.193", "H -1.821 3.557 -0.133", "H -2.114 2.435 -2.263", "H -3.090 1.490 -0.249", "H 3.274 0.781 -0.717", "H 2.287 2.228 -2.400", "H 2.539 3.018 -0.120", "H -2.442 -1.485 0.200", "H -3.168 -1.286 -1.162", "H 3.022 -0.449 1.923", "H 2.201 -1.474 1.088", "H 1.229 -1.718 -0.822", "H 1.632 -3.156 -0.374", "H -1.395 -0.395 1.740", "H -1.999 -1.643 2.451"], "saddle 1": ["O 0.304 -1.552 -0.559", "Ge 1.380 -0.036 -0.454", "O 2.934 -0.931 -1.075", "Si 0.906 1.516 -2.213", "Si 2.163 0.436 1.754", "O -0.594 0.871 0.399", "O -2.087 -1.932 0.316", "O -1.670 -0.448 2.179", "O -2.734 0.250 -1.049", "H 0.860 -2.310 -0.798", "H 2.884 -1.143 -2.020", "H 1.994 1.539 -3.228", "H -0.360 1.133 -2.887", "H 0.760 2.882 -1.647", "H 1.978 1.880 2.048", "H 3.601 0.096 1.926", "H 1.368 -0.355 2.729", "H -0.468 1.808 0.607", "H -1.145 0.211 1.488", "H -1.942 0.615 -0.546", "H -1.138 -1.903 -0.055", "H -1.939 -1.325 1.288", "H -1.008 -0.806 2.791", "H -2.548 -1.253 -0.262", "H -3.497 0.758 -0.735"], "intermediate 1": ["O 0.191 -1.549 -0.457", "Ge 1.263 -0.011 -0.444", "O 2.722 -1.012 -1.224", "Si 1.005 1.418 -2.347", "Si 2.193 0.459 1.717", "O -0.538 0.882 0.302", "O -2.190 -1.811 0.197", "O -1.734 -0.356 2.278", "O -2.698 0.356 -1.093", "H 0.669 -2.275 -0.887", "H 3.099 -1.654 -0.602", "H -0.188 0.972 -3.116", "H 0.776 2.816 -1.897", "H 2.184 1.399 -3.252", "H 3.622 0.061 1.828", "H 1.416 -0.277 2.749", "H 2.085 1.915 2.000", "H -0.383 1.826 0.458", "H -1.211 0.200 1.613", "H -1.880 0.692 -0.600", "H -1.174 -1.784 -0.109", "H -2.127 -1.395 1.127", "H -1.075 -0.715 2.892", "H -2.586 -1.049 -0.359", "H -3.439 0.891 -0.772"], "saddle 2": ["O -1.032 0.157 -0.921", "Ge 0.220 -0.929 -0.172", "O 1.195 0.140 0.937", "Si 1.404 -2.517 -1.498", "Si 1.792 0.876 -2.595", "O -0.960 -1.743 0.973", "O 0.138 2.520 1.690", "O -2.119 1.713 0.817", "O -2.689 -0.225 2.379", "H -0.534 0.607 -1.646", "H 1.578 -0.365 1.674", "H 2.801 -2.054 -1.637", "H 1.372 -3.845 -0.827", "H 0.708 -2.592 -2.801", "H 3.134 1.053 -1.901", "H 2.304 0.299 -3.907", "H 1.607 2.317 -3.059", "H -3.587 -0.576 2.277", "H -0.585 -2.529 1.400", "H 0.606 1.670 1.477", "H 0.194 2.615 2.654", "H -1.270 2.130 1.231", "H -2.439 1.000 1.490", "H -1.748 1.153 0.045", "H -2.091 -0.874 1.919"], "intermediate 2": ["O -0.575 0.316 -0.737", "Ge 0.291 -1.000 0.136", "O 1.196 -0.226 1.512", "Si 1.595 -2.450 -1.256", "Si 1.452 1.029 -3.178", "O -1.127 -1.726 0.988", "O 0.163 2.098 2.490", "O -1.801 1.879 0.864", "O -3.100 -0.074 1.896", "H 0.005 0.626 -1.530", "H 2.145 -0.121 1.328", "H 2.857 -1.750 -1.577", "H 1.853 -3.694 -0.492", "H 0.791 -2.725 -2.467", "H 2.900 1.374 -2.848", "H 1.738 -0.024 -4.244", "H 1.180 2.197 -4.121", "H -3.937 -0.291 1.458", "H -0.891 -2.483 1.548", "H 0.597 1.247 2.223", "H -0.079 1.986 3.423", "H -1.066 2.057 1.564", "H -2.419 1.179 1.293", "H -1.314 1.340 0.133", "H -2.454 -0.763 1.595"], "saddle 3": ["O -0.155 -0.527 -0.643", "Ge -0.481 0.718 0.579", "O 0.627 0.244 1.945", "Si -2.773 0.977 1.222", "Si -2.515 -2.476 -1.022", "O 0.269 2.191 -0.182", "O 2.268 -0.748 -1.197", "O 2.526 1.783 -1.656", "O 2.991 -0.925 1.276", "H -1.030 -1.281 -0.799", "H 0.554 0.819 2.724", "H -3.211 -0.298 1.834", "H -2.859 2.091 2.195", "H -3.549 1.280 -0.001", "H -3.899 -1.866 -1.129", "H -2.765 -3.499 0.068", "H -2.530 -3.378 -2.240", "H 1.710 2.040 -1.157", "H 0.173 2.994 0.356", "H 2.463 0.218 -1.466", "H 1.223 -0.735 -1.015", "H 2.369 2.055 -2.573", "H 3.739 -0.356 1.516", "H 2.185 -0.465 1.626", "H 2.668 -0.856 -0.263"], "the products' complex": ["O 0.216 -1.846 0.289", "Ge 1.242 -0.391 0.496", "O 0.529 1.026 -0.328", "Si 3.472 -0.811 -0.252", "Si -0.470 -0.220 -3.336", "O -2.468 -1.290 0.358", "O -2.035 1.398 0.630", "O -1.056 1.466 3.142", "O 1.130 0.095 2.253", "H 0.796 -0.866 -2.916", "H -0.405 1.201 -0.058", "H 4.027 -1.917 0.563", "H 3.422 -1.186 -1.684", "H 4.260 0.428 -0.058", "H -1.546 -0.525 -2.365", "H -0.861 -0.748 -4.669", "H -0.281 1.247 -3.441", "H -2.797 -1.468 -0.537", "H -0.757 -1.653 0.331", "H -1.788 1.542 1.581", "H -2.633 2.120 0.384", "H -0.232 0.986 2.878", "H -2.427 -0.305 0.418", "H -0.755 2.330 3.464", "H 1.418 -0.610 2.856"], "saddle 4": ["O -1.721 -0.169 -0.972", "Ge 0.060 -0.331 -1.032", "O 0.248 0.735 -2.493", "Si 1.345 -2.336 -1.103", "Si -1.012 -2.338 1.578", "O 1.599 -0.034 2.498", "O -0.867 3.227 -2.226", "O 0.770 0.877 0.243", "O -0.510 3.046 0.433", "H -2.002 -0.763 -0.245", "H 1.164 0.780 -2.810", "H 0.405 -3.417 -1.466", "H 2.399 -2.188 -2.141", "H 1.951 -2.525 0.231", "H -0.883 -3.852 1.501", "H -0.055 -2.136 2.757", "H -2.301 -2.278 2.389", "H 1.027 -0.808 2.684", "H 1.437 0.582 3.230", "H -0.495 2.328 -2.408", "H -1.785 3.189 -2.537", "H 1.087 0.524 1.152", "H 0.236 1.766 0.372", "H -1.356 2.920 0.891", "H -0.743 3.199 -0.525"], "intermediate 3": ["O 0.533 2.833 0.135", "Ge 0.498 1.100 0.542", "O -1.218 0.709 0.236", "Si 1.545 0.244 2.521", "Si -1.541 -2.293 1.675", "O 0.654 -2.118 -0.961", "O 0.580 1.289 -3.151", "O 1.382 0.334 -0.956", "O -1.988 1.138 -2.378", "H 1.349 3.271 0.426", "H -1.377 -0.243 0.524", "H 0.587 0.443 3.627", "H 1.824 -1.183 2.261", "H 2.788 1.024 2.722", "H -3.023 -2.614 1.776", "H -1.288 -1.942 3.133", "H -1.010 -3.719 1.709", "H -0.037 -2.090 -0.245", "H 1.324 -2.743 -0.639", "H 0.861 2.209 -3.275", "H -0.399 1.326 -2.967", "H 1.097 0.754 -1.873", "H 1.175 -0.675 -1.008", "H -2.521 1.947 -2.415", "H -1.795 0.998 -1.419"], "saddle 5": ["O 0.599 2.818 0.191", "Ge 0.559 1.057 0.489", "O -1.197 0.744 0.264", "Si 1.583 0.119 2.442", "Si -1.505 -2.299 1.697", "O 0.696 -2.176 -0.949", "O 0.420 1.235 -3.112", "O 1.349 0.379 -1.049", "O -2.020 1.323 -2.274", "H 1.446 3.222 0.441", "H -1.371 -0.203 0.539", "H 0.535 0.020 3.480", "H 2.114 -1.205 2.056", "H 2.670 1.036 2.860", "H -2.424 -3.453 1.325", "H -2.371 -1.683 2.788", "H -0.553 -3.066 2.603", "H 1.382 -2.765 -0.597", "H 0.021 -2.111 -0.221", "H 0.771 2.121 -3.308", "H -0.567 1.348 -2.873", "H 0.913 0.836 -2.115", "H 1.210 -0.620 -1.077", "H -2.443 2.196 -2.276", "H -1.820 1.128 -1.322"]}, "run_times": ["search by a learned potential (OrbMol-v2) plus a model of solvation (25 atoms): 657 s on 32 vCPUs (AMD EPYC).", "convergence of saddles, with the descents to their ends, by B3LYP-D4 in C-PCM water, in PySCF, 8 runs (25 atoms): 422 to 2,725 s each on 8 vCPUs (AMD EPYC).", "relaxation of the lowest candidates by B3LYP-D4 in C-PCM water, in PySCF, 6 runs (25 atoms): 47 to 553 s each on 8 vCPUs (AMD EPYC).", "vibrations by B3LYP-D4 in C-PCM water, in PySCF, 11 runs (13 to 25 atoms): 110 to 819 s each on 16 vCPUs (AMD EPYC, Intel Xeon).", "search by a learned potential (OrbMol-v2) plus a model of solvation, 3 runs (11 to 13 atoms): 35 to 287 s each on 16 vCPUs (AMD EPYC).", "relaxation of the lowest candidates by B3LYP-D4 in C-PCM water, in PySCF, 5 runs (3 to 13 atoms): 15 to 133 s each on 4 vCPUs (AMD EPYC).", "vibrations by B3LYP-D4 in C-PCM water, in PySCF, 4 runs (3 to 12 atoms): 7 to 236 s each on 4 vCPUs (AMD EPYC, Intel Xeon).", "search by a learned potential (OrbMol-v2) plus a model of solvation, 2 runs (3 to 5 atoms): 10 to 16 s each on 4 vCPUs (AMD EPYC).", "def2-TZVPD single points in PySCF, in four functionals in SMD water, and in ωB97M-V also in C-PCM and a vacuum, 15 runs (3 to 25 atoms): 18 to 898 s each on 4 vCPUs (AMD EPYC)."]}